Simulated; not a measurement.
{"material": "amorphous Si₆₆Mg₃₄ oxynitride with 52% N", "family": "silicate glasses and oxynitrides", "design": {"base": "Si", "second": "Mg", "second_percent": 34, "third": null, "third_percent": 0, "fourth": null, "fourth_percent": 0, "nitrogen": 52}, "nominal_atomic_percent": {"Mg": 14.67, "N": 29.56, "O": 27.29, "Si": 28.48}, "method": "One cell of this glass, which learned potentials quenched from the melt and DFT then relaxed. One cell's values scatter about the glass's. Springs kept the hot anions from pairing. So fast a quench leaves more disorder than a real glass has, and the composition may really crystallise or unmix. VASP then calculated the cells in r²SCAN+rVV10 at one k-point, without spin. A cell counts as relaxed if no force is over 0.15 eV/Å. A learned potential proposes how the ions follow a strain or a field, and directions in which it slides are pinned. That can leave one cell's modulus a fifth too high. The moduli are Voigt's averages, an upper bound. Neighbours are counted within 1.32 times the cation's usual distance to its three nearest anions, and their means are over the cations. The mean bond length averages each kind of bond's median. The formation energy is from the elements' crystals and molecules, whose runs had their own cutoff and k-meshes, with no correction. The electrons' responses are plain r²SCAN's. The spectrum is of independent electrons on a finer mesh, with the empty bands raised by HSE06's shift. Tauc's line is fitted where α is 30,000 to 200,000 per cm, and no gap is given where it ends well below the cells' lowest transitions. The index is at 633 nm, from ε∞ in a finite field, with that spectrum's dispersion.", "check_against_measurements": {"summary": "Against measurements on dense films and bulk glasses of oxides and oxynitrides, this method's mean error, and its root-mean-square error in a change, were: density 1% low and 5% (45 cases); Young's modulus 18% low and 21% (29 cases); index 1% high and 3% (34 cases); dielectric constant κ 3% low and 37% (76 cases); Tauc gap 13% low and 23% (31 cases, and 1 with no value). Over amorphous materials of all sorts, they were 1% high and 2% for 50 bond lengths, and 1% high and 13% for 53 coordination numbers. No formation energy or thermal conductivity was compared.", "properties": {"density": {"bar": "met", "least_change_taken_as_resolved": "12%"}, "Young's modulus": {"bar": "missed, with an error in a change of 21% (23% among films), against a bar of 11% and 64% for predicting no change", "least_change_taken_as_resolved": "26%"}, "refractive index": {"bar": "missed, with an error in a change of 4.1% among films, against a bar of 3.5% and 19% for predicting no change", "least_change_taken_as_resolved": "7%"}, "dielectric constant κ": {"bar": "missed, with an error in a change of 37% (45% among films), against a bar of 15% and 90% for predicting no change", "least_change_taken_as_resolved": "57%"}, "Tauc gap": {"bar": "missed, with an error in a change of 23%, against a bar of 9% and 39% for predicting no change", "least_change_taken_as_resolved": "26%"}, "mean bond length": {"bar": "missed, with an error in a change of 2.7% among films, against a bar of 2% and 22% for predicting no change", "least_change_taken_as_resolved": "4%"}, "mean coordination number": {"bar": "missed, with an error in a change of 13% (15% among films), against a bar of 10% and 69% for predicting no change", "least_change_taken_as_resolved": "17%"}}}, "atoms_in_the_cell": {"Mg": 15, "N": 30, "O": 28, "Si": 29}, "density_g_per_cm3": 2.859, "youngs_modulus_gpa": 164.016, "mean_coordination": 4.318, "mean_bond_length_angstrom": 1.873, "formation_energy_ev_per_atom": -1.954, "bulk_modulus_gpa": 114.689, "shear_modulus_gpa": 65.0, "failures": [], "structure_from_the_learned_potential": {"cubic_cell_side_angstrom": 10.609, "positions_angstrom": {"Mg": [[7.674, 10.339, 3.33], [1.207, 1.107, 10.412], [2.246, 7.309, 4.035], [9.387, 2.17, 8.679], [10.315, 5.403, 9.286], [3.192, 9.983, 5.367], [6.006, 1.181, 6.141], [9.011, 8.725, 6.319], [1.969, 10.481, 2.296], [7.909, 4.885, 0.333], [5.622, 5.796, 3.263], [4.947, 6.993, 5.657], [6.053, 2.617, 9.252], [6.455, 10.4, 0.668], [2.649, 3.514, 9.203]], "N": [[8.58, 5.021, 6.557], [3.747, 10.162, 3.319], [0.009, 0.209, 8.774], [8.414, 0.177, 1.401], [6.277, 8.841, 2.401], [8.382, 9.136, 8.283], [9.207, 7.343, 4.954], [3.735, 5.33, 6.225], [0.901, 8.908, 4.066], [9.537, 8.567, 10.431], [6.006, 6.04, 1.152], [7.415, 1.639, 4.58], [9.223, 10.39, 5.043], [4.2, 7.369, 3.747], [4.38, 3.154, 7.958], [1.748, 5.392, 8.448], [0.5, 6.455, 3.091], [2.59, 7.828, 9.39], [8.115, 1.279, 7.247], [1.158, 0.332, 6.046], [4.154, 0.615, 6.743], [4.265, 8.323, 0.986], [7.789, 2.96, 1.093], [2.104, 1.74, 8.314], [8.282, 6.294, 9.125], [1.037, 4.114, 2.647], [6.05, 3.812, 3.042], [5.585, 1.242, 1.806], [10.108, 2.54, 5.699], [0.794, 4.929, 5.705]], "O": [[6.798, 8.348, 10.405], [7.603, 3.797, 8.954], [4.298, 8.616, 6.506], [6.285, 10.007, 7.194], [9.242, 4.824, 4.074], [9.324, 8.565, 2.49], [2.277, 9.641, 7.75], [10.015, 2.062, 10.565], [2.993, 2.007, 2.58], [2.087, 2.967, 0.375], [2.472, 2.587, 5.778], [3.609, 4.594, 1.878], [6.049, 5.427, 7.566], [4.571, 9.604, 9.147], [0.153, 8.18, 8.008], [9.841, 5.288, 0.675], [5.91, 3.469, 5.852], [6.752, 6.154, 4.823], [0.389, 10.369, 1.267], [0.833, 1.09, 3.827], [6.848, 0.712, 9.494], [5.402, 3.529, 0.347], [10.266, 3.802, 8.108], [1.622, 6.011, 0.519], [1.967, 7.24, 6.516], [4.899, 1.75, 4.373], [2.671, 10.357, 0.258], [3.883, 5.381, 10.004]], "Si": [[6.232, 2.807, 1.695], [10.049, 4.088, 6.531], [4.565, 8.72, 2.788], [10.186, 7.83, 3.677], [3.471, 9.092, 10.294], [0.287, 4.951, 4.016], [7.466, 0.017, 8.151], [0.528, 5.484, 1.605], [8.137, 7.898, 9.578], [8.339, 5.889, 5.055], [4.367, 1.119, 2.956], [8.729, 1.367, 5.631], [6.199, 2.837, 4.352], [4.941, 4.368, 6.887], [9.626, 9.57, 1.228], [8.813, 1.724, 0.919], [3.335, 2.011, 7.172], [4.658, 9.808, 7.533], [1.318, 0.384, 7.75], [1.073, 1.901, 5.307], [2.141, 5.566, 6.734], [9.994, 9.314, 8.963], [2.489, 6.198, 9.757], [1.805, 8.112, 7.896], [4.731, 4.988, 0.732], [0.269, 10.323, 4.7], [7.619, 5.142, 8.01], [5.909, 7.755, 1.076], [2.439, 3.395, 1.893]]}}, "structure_relaxed_by_dft": {"cubic_cell_side_angstrom": 10.594, "positions_angstrom": {"Mg": [[7.681, 10.284, 3.34], [1.2, 1.113, 10.377], [2.229, 7.292, 4.074], [9.273, 2.235, 8.692], [10.317, 5.393, 9.285], [3.184, 9.966, 5.36], [6.006, 1.17, 6.122], [8.998, 8.718, 6.307], [1.964, 10.492, 2.29], [7.898, 4.885, 0.346], [5.6, 5.788, 3.264], [4.932, 6.983, 5.644], [6.034, 2.606, 9.242], [6.447, 10.391, 0.673], [2.642, 3.512, 9.183]], "N": [[8.571, 5.009, 6.55], [3.734, 10.149, 3.317], [10.588, 0.204, 8.761], [8.399, 0.176, 1.411], [6.261, 8.833, 2.406], [8.37, 9.105, 8.267], [9.186, 7.33, 4.946], [3.74, 5.32, 6.209], [0.894, 8.891, 4.052], [9.526, 8.544, 10.418], [6.008, 6.032, 1.154], [7.402, 1.636, 4.566], [9.213, 10.373, 5.032], [4.18, 7.354, 3.745], [4.377, 3.15, 7.952], [1.757, 5.389, 8.429], [0.489, 6.447, 3.083], [2.598, 7.822, 9.367], [8.101, 1.276, 7.226], [1.163, 0.336, 6.028], [4.154, 0.614, 6.73], [4.261, 8.314, 0.985], [7.785, 2.966, 1.107], [2.095, 1.742, 8.298], [8.272, 6.263, 9.127], [1.034, 4.105, 2.637], [6.031, 3.81, 3.036], [5.563, 1.248, 1.789], [10.096, 2.543, 5.678], [0.797, 4.918, 5.693]], "O": [[6.792, 8.336, 10.393], [7.613, 3.753, 8.927], [4.291, 8.595, 6.505], [6.28, 9.983, 7.184], [9.212, 4.817, 4.06], [9.291, 8.548, 2.487], [2.274, 9.634, 7.733], [9.995, 2.064, 10.545], [2.979, 1.999, 2.573], [2.074, 2.967, 0.364], [2.476, 2.593, 5.764], [3.605, 4.578, 1.871], [6.049, 5.411, 7.574], [4.572, 9.599, 9.14], [0.159, 8.153, 7.988], [9.826, 5.279, 0.677], [5.914, 3.463, 5.848], [6.728, 6.146, 4.829], [0.387, 10.352, 1.267], [0.838, 1.089, 3.811], [6.872, 0.718, 9.486], [5.411, 3.531, 0.334], [10.257, 3.798, 8.105], [1.619, 6.011, 0.514], [1.973, 7.23, 6.485], [4.886, 1.751, 4.366], [2.667, 10.353, 0.262], [3.887, 5.378, 9.992]], "Si": [[6.225, 2.804, 1.693], [10.044, 4.078, 6.524], [4.546, 8.706, 2.789], [10.163, 7.821, 3.671], [3.466, 9.084, 10.282], [0.273, 4.938, 4.008], [7.467, 0.011, 8.133], [0.531, 5.479, 1.604], [8.126, 7.873, 9.566], [8.319, 5.878, 5.053], [4.359, 1.116, 2.949], [8.717, 1.369, 5.613], [6.19, 2.834, 4.344], [4.944, 4.36, 6.878], [9.607, 9.554, 1.224], [8.803, 1.727, 0.933], [3.333, 2.009, 7.161], [4.651, 9.795, 7.525], [1.302, 0.388, 7.737], [1.073, 1.903, 5.295], [2.146, 5.552, 6.716], [9.985, 9.289, 8.947], [2.496, 6.196, 9.739], [1.814, 8.099, 7.872], [4.733, 4.983, 0.735], [0.273, 10.306, 4.686], [7.619, 5.121, 8.004], [5.904, 7.744, 1.082], [2.429, 3.386, 1.885]]}}, "run_times": ["melt and quench on the learned potential PET-MAD-S 1.6 (with VASP's single points, to correct its pressure), 6 runs (100 to 102 atoms): 5,086 to 6,679 s each on 4 vCPUs (AMD EPYC).", "r²SCAN+rVV10 relaxation in VASP, 6 runs (100 to 102 atoms): 227 to 506 s each on 16 vCPUs (AMD EPYC, Intel Xeon).", "r²SCAN response to a field in VASP, 4 runs (100 to 102 atoms): 449 to 1,122 s each on 16 vCPUs (AMD EPYC, Intel Xeon).", "r²SCAN+rVV10 force constants in VASP, 4 runs (100 to 102 atoms): 356 to 577 s each on 16 vCPUs (AMD EPYC).", "r²SCAN+rVV10 elastic constants in VASP, 6 runs (100 to 102 atoms): 601 to 1,084 s each on 16 vCPUs (AMD EPYC, Intel Xeon).", "HSE06 levels in VASP, 4 runs (100 to 102 atoms): 115 to 190 s each on 16 vCPUs (AMD EPYC).", "r²SCAN optical spectrum in VASP, 4 runs (100 to 102 atoms): 376 to 734 s each on 16 vCPUs (AMD EPYC)."]}